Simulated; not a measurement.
{"formula": "C6H5N3O4", "space_group": "P-1", "property": "band gap", "method": {"name": "HSE06, without phonons or spin–orbit coupling, but for the values that name the coupling", "program": "dft", "known_error": ""}, "notes": ["HSE06's band edges were sought on its k-mesh, at points where the ground state's bands lie at or near their edges, and where its own levels pointed to a narrower gap. So a place that symmetry doesn't fix is usually taken from those bands, and is only rough.", "Coordinates of k are in the reciprocal axes of the conventional cell."], "structure": {"cell": {"a": 6.786, "b": 7.683, "c": 13.756, "alpha": 83.5, "beta": 79.36, "gamma": 82.21}, "sites": [["C", "2i", 0.1437, 0.0145, 0.28], ["C", "2i", 0.169, 0.9874, 0.3789], ["C", "2i", 0.1802, 0.8777, 0.2185], ["C", "2i", 0.2288, 0.8194, 0.4184], ["C", "2i", 0.2423, 0.7101, 0.2573], ["C", "2i", 0.2452, 0.3379, 0.7793], ["C", "2i", 0.26, 0.3266, 0.8802], ["C", "2i", 0.2633, 0.6801, 0.3574], ["C", "2i", 0.2832, 0.188, 0.7292], ["C", "2i", 0.3131, 0.1634, 0.9312], ["C", "2i", 0.3415, 0.0282, 0.7801], ["C", "2i", 0.3569, 0.0142, 0.8801], ["H", "2i", 0.1437, 0.5944, 0.8846], ["H", "2i", 0.1427, 0.0972, 0.4241], ["H", "2i", 0.1581, 0.9015, 0.1421], ["H", "2i", 0.2007, 0.4638, 0.7405], ["H", "2i", 0.2709, 0.6015, 0.2107], ["H", "2i", 0.2513, 0.7972, 0.4946], ["H", "2i", 0.2716, 0.1949, 0.6515], ["H", "2i", 0.3158, 0.1538, 1.0097], ["H", "2i", 0.3862, 0.4173, 0.3384], ["H", "2i", 0.395, 0.8862, 0.918], ["O", "2i", 0.009, 0.204, 0.1613], ["O", "2i", 0.0743, 0.3149, 0.2883], ["O", "2i", 0.184, 0.5143, 0.5482], ["O", "2i", 0.1984, 0.6804, 0.0279], ["O", "2i", 0.3166, 0.8753, 0.6495], ["O", "2i", 0.3242, 0.2661, 0.4899], ["O", "2i", 0.3384, 0.4132, 0.0619], ["O", "2i", 0.4767, 0.7389, 0.7639], ["N", "2i", 0.0729, 0.1894, 0.2413], ["N", "2i", 0.2088, 0.4858, 0.9228], ["N", "2i", 0.2527, 0.5265, 0.0092], ["N", "2i", 0.2746, 0.4263, 0.4815], ["N", "2i", 0.3318, 0.5076, 0.3891], ["N", "2i", 0.3807, 0.8715, 0.7273]], "relaxed_in": "r²SCAN+rVV10", "starting_structure": "a measured one from the Crystallography Open Database"}, "values": {"band_gap_eV": 3.25, "gap_type": "indirect, but nearly direct", "valence_top_at": "near k = (0.17, 0.33, 0.5)", "conduction_bottom_at": "zone-boundary point k = (0.5, 0.5, 0)", "least_direct_gap_eV": 3.26, "least_direct_gap_at": "zone-boundary point k = (0.5, 0.5, 0)", "band_gap_with_spin_orbit_eV": 3.25}, "ground_state": {"method": "r²SCAN+rVV10", "program": "dft", "energy_above_hull_meV_per_atom": 564, "band_gap_eV": 2.46, "magnetic_order": "none"}, "notes_on_the_results": {"notes": ["Spin–orbit coupling doesn't change the gap in r²SCAN on this structure, and so is taken not to change HSE06's."]}, "run_times": {"this_property": ["HSE06 single point with band energies (72 atoms, 18 k-points, bands at 6 k-points): 49 s on 32 vCPUs (AMD EPYC).", "r²SCAN single point (72 atoms, 18 k-points): 39 s on 4 vCPUs (Intel Xeon Platinum 8488C).", "r²SCAN single point (72 atoms, 72 k-points): 34 s on 16 vCPUs (AMD EPYC).", "r²SCAN single point with band energies (72 atoms, 18 k-points, bands at 94 k-points): 3 s on one H100 GPU.", "r²SCAN single point with band energies (72 atoms, 18 k-points, bands at 8 k-points): 85 s on 4 vCPUs (AMD EPYC 7R32).", "r²SCAN+SOC single point with band energies (72 atoms, 18 k-points, with a search for the band edges over many further k-points): 65 s on 16 vCPUs (Intel Xeon).", "Together these used 61 vCPU-minutes and 3 s of an H100.", "Of these, the runs added for a study of the band edges with spin–orbit coupling (methods run: r²SCAN, r²SCAN+SOC) used 35 vCPU-minutes and 3 s of an H100.", "A calculation may also rest on runs that weren't added for it."]}}